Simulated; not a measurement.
{"material": "amorphous Si₃₂Ge₉Se₅₉", "family": "infrared chalcogenide glasses", "design": {"base": "Se", "second": "Si", "second_percent": 32, "third": "Ge", "third_percent": 9, "fourth": null, "fourth_percent": 0}, "nominal_atomic_percent": {"Ge": 9.0, "Se": 59.0, "Si": 32.0}, "method": "One cell of this glass, which learned potentials quenched from the melt and DFT then relaxed. One cell's values scatter about the glass's. The melts were cooled under a load, which was chosen to bring six trial glasses near their measured densities. So fast a quench leaves more disorder than a real glass has, and the composition may really crystallise or unmix. VASP then calculated the cells in r²SCAN+rVV10 at one k-point, without spin. A cell counts as relaxed if no force is over 0.15 eV/Å. A learned potential proposes how the ions follow a strain or a field, and directions in which it slides are pinned. That can leave one cell's modulus a fifth too high. The moduli are Voigt's averages, an upper bound. Neighbours are counted within 0.4 Å of the sum of their covalent radii but not across four-membered rings, and their means are over the atoms. The mean bond length averages each kind of bond's median. The formation energy is from the elements' crystals and molecules, whose runs had their own cutoff and k-meshes, with no correction. The electrons' responses are plain r²SCAN's. The spectrum is of independent electrons on a finer mesh, with the empty bands raised by HSE06's shift. Tauc's line is fitted where α is 100,000 to 400,000 per cm. The index is at 1550 nm, from that spectrum alone. The index leaves out the defects' absorption, below the Tauc gap or under 0.25 eV in r²SCAN. A nearly gapless cell's index can be a fifth from the others'.", "check_against_measurements": {"summary": "Against measurements on chalcogenide films and glasses, this method's mean error, and its root-mean-square error in a change, were: density 3% low and 4% (32 cases, and 1 with no value); Young's modulus 14% low and 20% (32 cases); index 7% high and 11% (18 cases); dielectric constant κ 4% high and 24% (8 cases, and 2 with no value); Tauc gap 22% low and 29% (27 cases). Over amorphous materials of all sorts, they were 1% high and 2% for 50 bond lengths, and 1% high and 13% for 53 coordination numbers. Between like materials the Tauc gap did no better than predicting no change. There were too few cases to judge dielectric constant κ. No formation energy or thermal conductivity was compared.", "properties": {"density": {"bar": "met", "least_change_taken_as_resolved": "10%"}, "Young's modulus": {"bar": "missed, with an error in a change of 20%, against a bar of 13% and 44% for predicting no change", "least_change_taken_as_resolved": "22%"}, "refractive index": {"bar": "missed, with an error in a change of 11%, against a bar of 3.5% and 22% for predicting no change", "least_change_taken_as_resolved": "13%"}, "mean bond length": {"bar": "missed, with an error in a change of 2.7% among films, against a bar of 2% and 22% for predicting no change", "least_change_taken_as_resolved": "4%"}, "mean coordination number": {"bar": "missed, with an error in a change of 13% (15% among films), against a bar of 10% and 69% for predicting no change", "least_change_taken_as_resolved": "17%"}}, "failed": {"Tauc gap, between like materials": "an error in a change of 29%, against a bar of 9% and 24% for predicting no change"}}, "atoms_in_the_cell": {"Ge": 9, "Se": 59, "Si": 32}, "density_g_per_cm3": 3.496, "youngs_modulus_gpa": 20.666, "mean_coordination": 2.82, "mean_bond_length_angstrom": 2.338, "formation_energy_ev_per_atom": -0.307, "bulk_modulus_gpa": 14.075, "shear_modulus_gpa": 8.232, "failures": [], "structure_from_the_learned_potential": {"cubic_cell_side_angstrom": 14.169, "positions_angstrom": {"Ge": [[4.93, 3.59, 13.371], [13.489, 8.508, 9.384], [6.217, 6.84, 1.974], [6.971, 6.83, 7.338], [0.728, 11.803, 11.059], [8.201, 2.694, 14.032], [12.901, 10.927, 9.949], [8.123, 5.775, 0.654], [12.055, 10.549, 12.438]], "Se": [[5.015, 4.852, 4.753], [11.555, 6.578, 0.745], [7.88, 1.123, 11.054], [0.36, 9.704, 6.35], [4.362, 5.267, 1.124], [7.72, 3.777, 2.239], [0.752, 0.072, 11.325], [12.282, 5.019, 11.179], [0.559, 10.895, 2.826], [11.765, 2.773, 0.32], [13.625, 5.583, 7.32], [8.987, 8.305, 13.149], [4.337, 1.978, 2.888], [1.61, 2.103, 0.267], [0.078, 4.589, 2.166], [11.449, 8.269, 7.935], [9.201, 11.74, 11.508], [6.559, 9.152, 4.711], [7.672, 2.771, 5.829], [2.81, 6.327, 7.634], [9.965, 11.03, 5.648], [12.91, 1.733, 6.839], [12.469, 12.408, 8.127], [5.953, 9.071, 0.975], [9.714, 13.966, 14.166], [7.107, 4.645, 12.778], [3.802, 4.559, 10.878], [1.622, 3.703, 5.107], [4.186, 0.754, 11.226], [0.906, 7.979, 0.76], [1.964, 7.638, 11.462], [5.962, 12.229, 12.623], [2.754, 12.944, 0.037], [3.045, 11.28, 10.726], [4.262, 11.698, 3.314], [1.658, 2.79, 8.827], [11.564, 0.617, 11.286], [1.546, 0.018, 4.016], [11.189, 4.249, 4.867], [9.738, 0.321, 7.778], [8.399, 7.318, 9.702], [4.275, 1.344, 6.475], [4.042, 10.232, 6.781], [13.322, 7.563, 3.978], [6.95, 13.36, 5.566], [8.582, 6.354, 5.727], [9.251, 8.282, 2.763], [6.938, 10.776, 8.562], [10.299, 3.998, 8.281], [2.931, 8.118, 3.901], [9.922, 0.239, 3.997], [13.261, 13.529, 0.45], [1.843, 12.954, 7.721], [6.146, 1.279, 0.207], [11.38, 10.601, 0.683], [6.18, 4.874, 8.398], [0.249, 10.514, 12.99], [4.827, 8.114, 10.149], [7.989, 11.812, 2.323]], "Si": [[13.95, 3.48, 0.175], [0.235, 7.188, 12.902], [2.123, 12.0, 4.053], [9.368, 4.257, 6.226], [0.844, 9.09, 4.201], [2.055, 11.21, 6.273], [14.165, 4.886, 12.496], [8.631, 0.707, 5.825], [7.392, 9.643, 2.619], [12.15, 3.863, 6.929], [4.378, 9.801, 4.572], [6.672, 8.603, 8.999], [0.947, 2.253, 6.742], [11.737, 0.693, 13.583], [5.431, 3.955, 2.695], [4.4, 6.018, 9.231], [9.54, 13.958, 11.88], [1.226, 5.004, 8.668], [10.374, 8.601, 0.778], [1.656, 5.433, 10.935], [8.711, 12.498, 4.39], [6.136, 0.308, 12.295], [0.994, 0.08, 13.568], [12.629, 7.299, 11.399], [3.801, 12.85, 12.161], [9.138, 11.045, 9.289], [3.77, 2.923, 4.9], [2.18, 0.418, 6.181], [10.81, 8.597, 11.766], [10.091, 8.922, 9.572], [10.258, 12.252, 7.609], [13.54, 6.739, 1.862]]}}, "structure_relaxed_by_dft": {"cubic_cell_side_angstrom": 14.343, "positions_angstrom": {"Ge": [[4.957, 3.705, 13.573], [13.506, 8.705, 9.557], [6.648, 6.788, 2.062], [7.088, 6.894, 7.448], [0.73, 11.95, 11.223], [8.373, 2.996, 14.069], [13.044, 11.096, 10.117], [8.381, 5.662, 0.574], [12.176, 10.839, 12.638]], "Se": [[5.052, 4.75, 4.844], [11.798, 6.729, 0.834], [7.841, 1.074, 11.086], [0.538, 9.693, 6.427], [4.606, 5.37, 1.195], [7.777, 3.747, 2.295], [0.674, 0.05, 11.391], [12.465, 5.224, 11.295], [0.636, 10.916, 2.883], [11.917, 2.835, 0.156], [13.782, 5.589, 7.413], [9.184, 8.428, 13.456], [4.291, 2.012, 2.834], [1.546, 2.1, 0.168], [0.115, 4.615, 2.052], [11.477, 8.39, 8.153], [9.231, 11.915, 11.636], [6.718, 9.327, 4.821], [7.78, 2.772, 6.011], [2.767, 6.334, 7.674], [10.067, 11.179, 5.787], [13.078, 1.744, 7.002], [12.574, 12.545, 8.283], [6.233, 9.106, 1.068], [9.762, 14.226, 14.252], [7.072, 4.83, 12.888], [3.823, 4.675, 10.973], [1.572, 3.624, 5.108], [4.164, 0.801, 11.402], [1.008, 8.053, 0.682], [1.895, 7.728, 11.48], [5.943, 12.51, 12.917], [2.65, 13.142, 14.334], [3.076, 11.492, 10.883], [4.328, 11.849, 3.312], [1.711, 2.789, 8.874], [11.564, 0.66, 11.338], [1.507, 14.266, 4.051], [11.311, 4.242, 5.029], [9.827, 0.26, 7.941], [8.398, 7.451, 10.044], [4.251, 1.262, 6.446], [4.197, 10.488, 6.803], [13.778, 7.505, 4.011], [7.039, 13.523, 5.689], [8.748, 6.368, 5.914], [9.52, 8.441, 2.902], [7.028, 10.862, 8.693], [10.451, 3.964, 8.45], [3.151, 8.225, 3.959], [10.025, 0.233, 4.164], [13.328, 13.701, 0.297], [1.779, 13.057, 7.727], [6.262, 1.498, 0.141], [11.575, 10.772, 0.747], [6.168, 4.969, 8.43], [0.251, 10.615, 13.117], [4.776, 8.253, 10.051], [8.165, 11.937, 2.453]], "Si": [[14.111, 3.531, 0.055], [0.219, 7.322, 13.009], [2.183, 12.093, 4.075], [9.494, 4.236, 6.404], [1.034, 9.122, 4.251], [2.138, 11.308, 6.308], [14.339, 5.021, 12.612], [8.722, 0.686, 5.987], [7.599, 9.734, 2.711], [12.299, 3.874, 7.084], [4.539, 9.97, 4.602], [6.748, 8.664, 9.081], [0.943, 2.232, 6.807], [11.805, 0.727, 13.634], [5.51, 3.948, 2.745], [4.372, 6.102, 9.272], [9.543, 14.168, 11.96], [1.222, 5.0, 8.758], [10.6, 8.757, 0.888], [1.654, 5.489, 11.023], [8.816, 12.653, 4.522], [6.135, 0.409, 12.477], [0.905, 0.096, 13.63], [12.73, 7.528, 11.593], [3.803, 13.071, 12.341], [9.203, 11.146, 9.451], [3.748, 2.875, 4.884], [2.145, 0.367, 6.208], [10.938, 8.828, 12.003], [10.132, 9.008, 9.825], [10.361, 12.357, 7.773], [13.846, 6.82, 1.828]]}}, "run_times": ["melt and quench on a learned NEP in LAMMPS, and an anneal on PET-MAD-S 1.6, 6 runs (100 atoms): 716 to 766 s each on 4 vCPUs (Intel Xeon).", "r²SCAN+rVV10 relaxation in VASP, 6 runs (100 atoms): 360 to 4,807 s each on 16 vCPUs (AMD EPYC, Intel Xeon).", "r²SCAN response to a field in VASP, 2 runs (100 atoms): 914 to 2,368 s each on 16 vCPUs (AMD EPYC, Intel Xeon).", "r²SCAN+rVV10 force constants in VASP, 2 runs (100 atoms): 498 to 630 s each on 16 vCPUs (AMD EPYC, Intel Xeon).", "r²SCAN+rVV10 elastic constants in VASP, 6 runs (100 atoms): 845 to 1,543 s each on 16 vCPUs (AMD EPYC, Intel Xeon).", "HSE06 levels in VASP, 4 runs (100 atoms): 183 to 1,341 s each on 16 vCPUs (AMD EPYC).", "r²SCAN optical spectrum in VASP, 4 runs (100 atoms): 355 to 1,035 s each on 16 vCPUs (AMD EPYC, Intel Xeon).", "r²SCAN response to a field in VASP, with no result, 2 runs: 96 to 141 s each on 16 vCPUs (AMD EPYC)."]}